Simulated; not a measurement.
{"material": "amorphous SiO₂/largely crystalline HfO₂ with an oxide layer of 75% Ga and 25% Ba", "family": "dipole layers between amorphous silica and largely crystalline hafnia", "design": {"dopant": "Ga", "codopant": "Ba", "share": 25}, "added_cations_1e14_per_cm2": {"Ba": 1.81, "Ga": 5.44}, "method": "Learned potentials made this structure. NEP89 quenched the two films, and PET-MAD relaxed them, and then, with every mass set to 25 u, melted the middle of the stack at 5000 K, held it at 3200 K for 4.5 ps, cooled it to 1400 K in 9 ps and then to 100 K, and relaxed it. r²SCAN at 500 eV (PAW, Γ point, dipole correction) then relaxed it for up to 12 steps, towards 0.12 eV/Å. Atoms tagged 0 stayed where the potentials put them, and those tagged 2 moved as one body. The undoped stacks' and crystalline oxides' values were calculated beforehand in the DFT code, with the same PAW files. A threshold shift is the vacuum step of a blank, which is the same stack with a layer of HfO₂, less this stack's.", "check_against_measurements": "This method missed its check: for six elements, differences between mean shifts were 0.32 V off, where 0.25 was allowed and predicting no change gives 0.44. That supports a large change's direction, and not its size. The other quantities are unchecked. No measured shift was compared for Ba. No measured shift was compared for Ga.", "limits": "There is no silicon channel, gate metal or fixed charge, and the layer was put at the interface by hand. The potentials have no explicit long-range electrostatics. PET-MAD's energies favour large dipoles more than r²SCAN's do, so it probably exaggerates differences between layers. The slab's free faces can set its gap. The melt's height is fixed by an assumed volume for each oxide, which the added thickness mostly repeats.", "note": "This is one small glass. Its step scatters from glass to glass by 0.6 to 1.2 V, depending on the layer, so only the mean of many is a prediction. A state's shares are as the DFT code divides it among the atoms, and another division would give other shares.", "zero_of_the_shifts": "The blank only adds HfO₂ to HfO₂, which should shift nothing, yet its vacuum step lies 0.26 ± 0.05 V from that of the stack with no layer, for an unknown cause. So the zero of these shifts is unsure by about that much, and those from the blank were mostly more negative than the measured ones.", "threshold_shift_of_all_cells_V": {"mean": -0.39, "standard_error": 0.079, "cells": 128, "mean_from_the_stack_with_no_layer": -0.126}, "r2SCAN": {"vacuum_step_hafnia_less_silica_eV": -1.548, "slab_gap_eV": 4.014, "highest_filled_state_shares": {"Si": 0.0, "O": 0.94, "Hf": 0.01, "Ga": 0.05, "Ba": 0.0}, "lowest_empty_state_shares": {"Si": 0.05, "O": 0.58, "Hf": 0.08, "Ga": 0.26, "Ba": 0.03}, "threshold_shift_V": 0.155, "largest_force_left_eV_per_angstrom": 0.051, "dopants": {"Ba": {"effective_coordination_number": 4.9, "oxygen_bond_angstrom": 2.746, "share_of_its_oxygens_on_Si": 0.55, "share_of_its_oxygens_on_Hf": 0.45}, "Ga": {"effective_coordination_number": 3.95, "oxygen_bond_angstrom": 1.864, "share_of_its_oxygens_on_Si": 0.44, "share_of_its_oxygens_on_Hf": 0.39}}, "Si_O_Si_bridges": 44, "oxygens_on_one_Si": 8, "O_O_bonds": 0}, "structure_from_the_learned_potentials": {"cell_angstrom": [10.5, 10.5, 29.0], "elements": "Si O O O O O O O O O Si Si O Si O O O O O Si O O Si Si Si O O Si O O O O O Si Si Si Si O O O Si O Si O O Si O Si O O O O O O O Si Si O O Si O Si Si O O Si O O O O O Si Hf Hf O Hf Hf O O O Hf O Hf O O O O O O O O O O O Hf Hf O O O O O O O O O O O Hf O O O Hf O Hf Hf O Hf O O Hf O Hf Hf O O Hf O O Hf O O Hf Hf O Hf O O O Hf O Hf O O Hf O O Ga Ga O O Ga O O Ba O O O Ga O Ga O Ba Ga", "tags": "0100100000001111101000011001101000111101010101101010101100100110000111101112121222122222222111221122211212211212121112121222111221112121111212211111111111111111111", "positions_angstrom": [[1.001, 0.464, 6.386], [9.004, 1.066, 12.225], [0.733, 9.462, 5.759], [10.414, 1.648, 6.044], [2.925, 8.653, 11.59], [9.079, 9.995, 8.723], [3.467, 5.588, 7.598], [7.79, 6.24, 5.398], [2.524, 7.428, 5.773], [0.857, 7.606, 7.711], [3.625, 1.691, 6.85], [9.263, 5.832, 5.981], [1.02, 0.022, 12.429], [4.37, 9.367, 11.884], [6.507, 1.46, 12.832], [0.523, 2.656, 12.62], [7.914, 6.734, 11.511], [1.061, 4.887, 7.948], [0.836, 7.733, 12.578], [0.24, 6.236, 8.341], [2.949, 3.075, 7.336], [9.174, 3.035, 8.078], [0.988, 7.881, 6.108], [9.046, 5.717, 10.826], [4.076, 3.426, 10.711], [4.939, 6.402, 5.45], [7.831, 2.153, 6.02], [0.066, 1.262, 11.874], [10.281, 6.341, 9.915], [4.55, 7.909, 7.53], [4.826, 2.198, 9.972], [6.599, 3.22, 8.078], [0.977, 0.293, 7.992], [2.572, 4.368, 8.21], [7.744, 2.058, 11.911], [0.075, 10.408, 9.28], [0.108, 4.176, 13.216], [7.496, 9.073, 10.578], [10.41, 6.859, 5.388], [5.575, 8.26, 12.118], [3.802, 6.824, 6.565], [7.732, 2.329, 10.317], [9.294, 2.764, 6.454], [8.188, 4.77, 9.83], [5.089, 1.95, 6.182], [6.695, 7.741, 11.058], [2.904, 4.05, 9.745], [7.906, 3.385, 9.055], [3.421, 3.059, 12.174], [3.947, 0.714, 8.083], [2.489, 8.087, 14.755], [9.305, 6.053, 7.605], [0.156, 1.234, 10.251], [6.349, 5.993, 7.56], [5.15, 4.554, 11.181], [6.762, 2.7, 13.977], [7.565, 9.588, 9.054], [6.233, 4.165, 5.623], [0.66, 9.206, 10.23], [6.339, 5.727, 5.953], [6.504, 0.295, 8.828], [4.996, 0.725, 9.335], [1.329, 9.008, 11.714], [2.498, 0.951, 5.938], [7.126, 8.416, 8.035], [6.422, 2.822, 6.491], [9.533, 4.225, 5.728], [9.759, 4.991, 12.084], [5.794, 7.144, 9.849], [5.387, 3.514, 14.252], [4.645, 10.198, 10.529], [5.906, 7.376, 8.265], [1.776, 2.566, 19.471], [8.757, 2.862, 19.404], [5.328, 1.291, 17.91], [8.779, 7.008, 23.183], [5.376, 8.143, 19.541], [1.775, 8.263, 21.599], [3.494, 9.17, 19.854], [1.779, 0.288, 21.794], [3.528, 9.675, 22.082], [5.278, 8.263, 21.601], [6.746, 5.536, 18.201], [0.031, 5.859, 23.607], [3.528, 3.052, 23.554], [8.778, 5.536, 21.797], [0.028, 8.298, 23.556], [5.276, 3.012, 21.597], [7.024, 3.051, 23.553], [7.028, 8.301, 23.558], [3.529, 0.612, 23.607], [10.465, 1.377, 16.134], [3.521, 4.079, 19.965], [8.726, 9.406, 17.849], [3.528, 4.424, 22.082], [0.028, 9.673, 22.085], [1.749, 3.878, 17.913], [8.666, 6.415, 17.921], [0.029, 3.05, 23.552], [7.027, 0.611, 23.612], [1.779, 3.013, 21.598], [7.063, 9.463, 19.964], [10.462, 4.163, 19.934], [3.529, 5.861, 23.61], [2.093, 6.352, 18.775], [8.777, 8.263, 21.601], [5.28, 0.287, 21.793], [10.318, 0.398, 17.88], [4.128, 10.192, 13.252], [5.277, 5.538, 21.794], [10.409, 1.646, 19.526], [7.028, 9.674, 22.087], [7.029, 1.641, 19.81], [1.78, 7.008, 23.181], [5.261, 2.681, 19.477], [5.465, 8.169, 15.144], [6.999, 0.217, 18.344], [8.777, 0.287, 21.798], [4.902, 6.461, 18.62], [5.279, 1.759, 23.181], [0.494, 6.478, 16.511], [8.778, 1.759, 23.182], [5.278, 7.009, 23.183], [7.026, 5.862, 23.607], [5.421, 9.305, 17.957], [3.631, 0.055, 18.013], [7.045, 6.978, 19.682], [0.029, 0.611, 23.608], [1.779, 1.76, 23.181], [10.419, 6.921, 19.651], [0.043, 9.447, 19.805], [1.61, 8.149, 19.517], [7.027, 4.424, 22.082], [1.797, 0.96, 18.095], [0.029, 4.424, 22.082], [5.245, 4.002, 17.942], [7.119, 4.206, 19.796], [1.459, 5.022, 13.522], [8.769, 8.026, 19.373], [1.781, 5.538, 21.791], [0.082, 5.424, 18.228], [3.524, 8.302, 23.553], [8.777, 3.013, 21.599], [3.466, 5.035, 18.115], [7.779, 3.427, 12.847], [7.548, 2.354, 15.326], [4.542, 4.445, 12.916], [2.184, 6.72, 13.466], [3.594, 0.067, 16.014], [4.012, 6.023, 13.669], [4.082, 9.248, 14.852], [8.531, 1.458, 17.841], [9.845, 4.018, 14.647], [2.607, 1.786, 14.359], [3.572, 1.537, 19.657], [9.2, 3.893, 17.564], [2.016, 8.848, 17.631], [4.951, 6.461, 15.341], [3.422, 6.092, 16.362], [9.239, 2.746, 15.964], [6.474, 5.806, 16.192], [8.737, 6.534, 15.187], [2.055, 7.411, 16.43]]}, "structure_after_r2SCAN": {"cell_angstrom": [10.5, 10.5, 29.0], "elements": "Si O O O O O O O O O Si Si O Si O O O O O Si O O Si Si Si O O Si O O O O O Si Si Si Si O O O Si O Si O O Si O Si O O O O O O O Si Si O O Si O Si Si O O Si O O O O O Si Hf Hf O Hf Hf O O O Hf O Hf O O O O O O O O O O O Hf Hf O O O O O O O O O O O Hf O O O Hf O Hf Hf O Hf O O Hf O Hf Hf O O Hf O O Hf O O Hf Hf O Hf O O O Hf O Hf O O Hf O O Ga Ga O O Ga O O Ba O O O Ga O Ga O Ba Ga", "tags": "0100100000001111101000011001101000111101010101101010101100100110000111101112121222122222222111221122211212211212121112121222111221112121111212211111111111111111111", "positions_angstrom": [[1.001, 0.464, 6.386], [9.002, 1.116, 12.253], [0.733, 9.462, 5.759], [10.414, 1.648, 6.044], [2.884, 8.576, 11.588], [9.079, 9.995, 8.723], [3.467, 5.588, 7.598], [7.79, 6.24, 5.398], [2.524, 7.428, 5.773], [0.857, 7.606, 7.711], [3.625, 1.691, 6.85], [9.263, 5.832, 5.981], [0.983, 0.001, 12.396], [4.335, 9.326, 11.807], [6.485, 1.478, 12.784], [0.567, 2.666, 12.503], [7.912, 6.736, 11.509], [1.061, 4.887, 7.948], [0.752, 7.717, 12.517], [0.24, 6.236, 8.341], [2.949, 3.075, 7.336], [9.174, 3.035, 8.078], [0.988, 7.881, 6.108], [9.035, 5.727, 10.797], [4.082, 3.387, 10.682], [4.939, 6.402, 5.45], [7.831, 2.153, 6.02], [0.055, 1.258, 11.844], [10.272, 6.361, 9.907], [4.55, 7.909, 7.53], [4.826, 2.132, 9.998], [6.599, 3.22, 8.078], [0.977, 0.293, 7.992], [2.572, 4.368, 8.21], [7.733, 2.086, 11.894], [0.069, 10.404, 9.264], [0.174, 4.176, 13.105], [7.494, 9.069, 10.576], [10.41, 6.859, 5.388], [5.558, 8.254, 12.094], [3.802, 6.824, 6.565], [7.753, 2.322, 10.3], [9.294, 2.764, 6.454], [8.175, 4.782, 9.81], [5.089, 1.95, 6.182], [6.687, 7.738, 11.05], [2.908, 4.035, 9.736], [7.906, 3.385, 9.055], [3.409, 3.051, 12.136], [3.947, 0.714, 8.083], [2.514, 8.127, 14.556], [9.305, 6.053, 7.605], [0.123, 1.226, 10.227], [6.349, 5.993, 7.56], [5.178, 4.5, 11.119], [6.697, 2.729, 13.912], [7.565, 9.588, 9.054], [6.233, 4.165, 5.623], [0.669, 9.199, 10.188], [6.339, 5.727, 5.953], [6.504, 0.295, 8.828], [4.99, 0.688, 9.319], [1.287, 8.993, 11.685], [2.498, 0.951, 5.938], [7.126, 8.416, 8.035], [6.422, 2.822, 6.491], [9.533, 4.225, 5.728], [9.75, 4.982, 12.035], [5.798, 7.128, 9.844], [5.326, 3.531, 14.203], [4.594, 10.075, 10.411], [5.906, 7.376, 8.265], [1.788, 2.544, 19.175], [8.782, 2.791, 19.133], [5.357, 1.256, 17.647], [8.796, 6.944, 22.883], [5.396, 8.084, 19.245], [1.793, 8.198, 21.298], [3.509, 9.114, 19.57], [1.796, 0.224, 21.493], [3.545, 9.61, 21.782], [5.295, 8.198, 21.3], [6.773, 5.483, 17.903], [0.048, 5.794, 23.306], [3.545, 2.987, 23.253], [8.796, 5.472, 21.496], [0.046, 8.234, 23.255], [5.294, 2.948, 21.297], [7.041, 2.986, 23.252], [7.045, 8.237, 23.258], [3.547, 0.547, 23.307], [10.484, 1.317, 15.858], [3.535, 4.038, 19.66], [8.762, 9.343, 17.55], [3.546, 4.359, 21.782], [0.046, 9.609, 21.784], [1.779, 3.829, 17.586], [8.69, 6.362, 17.622], [0.046, 2.986, 23.251], [7.044, 0.547, 23.311], [1.796, 2.949, 21.297], [7.088, 9.399, 19.661], [10.51, 4.106, 19.638], [3.546, 5.796, 23.309], [2.116, 6.313, 18.471], [8.795, 8.198, 21.3], [5.297, 0.223, 21.492], [10.363, 0.329, 17.618], [4.105, 10.244, 13.105], [5.294, 5.473, 21.493], [10.436, 1.588, 19.252], [7.045, 9.609, 21.786], [7.055, 1.575, 19.526], [1.797, 6.944, 22.88], [5.299, 2.646, 19.178], [5.477, 8.219, 14.999], [7.023, 0.167, 18.05], [8.794, 0.222, 21.497], [4.921, 6.404, 18.335], [5.296, 1.694, 22.88], [0.508, 6.452, 16.23], [8.795, 1.695, 22.882], [5.295, 6.944, 22.882], [7.044, 5.798, 23.306], [5.424, 9.269, 17.689], [3.65, 0.033, 17.817], [7.065, 6.921, 19.372], [0.046, 0.547, 23.307], [1.797, 1.696, 22.88], [10.436, 6.865, 19.353], [0.056, 9.393, 19.52], [1.615, 8.086, 19.238], [7.044, 4.36, 21.782], [1.82, 0.956, 17.816], [0.046, 4.36, 21.781], [5.264, 3.958, 17.628], [7.122, 4.14, 19.503], [1.517, 5.039, 13.36], [8.786, 7.966, 19.066], [1.798, 5.474, 21.49], [0.092, 5.378, 17.925], [3.542, 8.238, 23.252], [8.795, 2.948, 21.298], [3.487, 4.99, 17.816], [7.708, 3.478, 12.794], [7.519, 2.363, 15.231], [4.515, 4.447, 12.836], [2.214, 6.75, 13.286], [3.599, 0.089, 15.833], [4.041, 6.087, 13.459], [4.09, 9.284, 14.684], [8.577, 1.391, 17.579], [9.914, 3.989, 14.524], [2.541, 1.838, 14.345], [3.596, 1.504, 19.396], [9.209, 3.839, 17.329], [1.969, 8.844, 17.373], [4.982, 6.504, 15.119], [3.436, 6.084, 16.094], [9.253, 2.692, 15.76], [6.51, 5.818, 15.909], [8.767, 6.578, 14.862], [2.06, 7.394, 16.194]]}, "run_times": ["melt and quench of 2 cells with the learned potential PET-MAD, 64 runs (163 atoms): 2,168 to 7,586 s each on 4 vCPUs (AMD EPYC, Intel Xeon).", "r²SCAN relaxation, 128 runs (163 atoms): 116 to 710 s each on 16 vCPUs (AMD EPYC, Intel Xeon).", "HSE06 single point, 4 runs (163 atoms): 454 to 679 s each on 16 vCPUs (AMD EPYC)."]}